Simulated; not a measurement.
{"formula": "K2Ga2Sb2O7", "space_group": "P-3m1", "property": "band gap", "method": {"name": "HSE06, without phonons or spin–orbit coupling, but for the values that name the coupling", "program": "dft", "known_error": "In our tests on crystals other than halides to which it gave 4 to 6 eV, HSE06 missed 14 measured band gaps by 0.4 eV on average, nearly always too narrow, and 28 edges of absorption by as much, either way."}, "notes": ["The change that spin–orbit coupling makes to the gap is from HSE06 made self-consistent with it."], "values": {"band_gap_eV": 4.42, "gap_type": "indirect", "valence_top_at": "Γ", "conduction_bottom_at": "K", "least_direct_gap_eV": 4.7, "least_direct_gap_at": "K", "band_gap_with_spin_orbit_eV": 4.42, "least_direct_gap_with_spin_orbit_eV": 4.69}, "structure": {"cell": {"a": 5.744, "c": 8.241}, "sites": [["K", "2d", "1/3", "2/3", 0.4097], ["Ga", "2c", 0, 0, 0.2169], ["Sb", "2d", "1/3", "2/3", 0.8365], ["O", "1a", 0, 0, 0], ["O", "6i", 0.1725, 0.8275, 0.7011]], "relaxed_in": "r²SCAN", "starting_structure": "a calculated one, made by putting other elements into a structure from the Materials Project or the Crystallography Open Database and relaxing it with the learned potential PET-OMat"}, "ground_state": {"method": "r²SCAN", "program": "dft", "energy_above_hull_meV_per_atom": 0, "band_gap_eV": 3.71, "band_gap_with_spin_orbit_eV": 3.71, "magnetic_order": "none"}, "run_times": {"this_property": ["HSE06 single point with band energies (13 atoms, 36 k-points, bands at 3 k-points): 11 s on 16 vCPUs (AMD EPYC).", "HSE06 single point (13 atoms, 18 k-points): 7 s on 16 vCPUs (AMD EPYC).", "HSE06+SOC single point (13 atoms, 18 k-points): 35 s on 16 vCPUs (Intel Xeon).", "Together these used 14 vCPU-minutes."]}}